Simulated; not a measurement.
{"formula": "Zr3Rh2Si4", "space_group": "C2/m", "property": "electric field gradients and quadrupole couplings", "method": {"name": "r²SCAN", "program": "dft", "known_error": "In our tests on 74 crystals, 83 quadrupole couplings of various elements lay typically 10% from the measured ones, and within 25% four times in five, though small ones can be far off."}, "notes": ["The gradients are for atoms at rest. Vzz is the tensor's principal value of largest size. A coupling is the size of eQVzz/h, for the isotope's tabulated quadrupole moment Q (Stone, IAEA, INDC(NDS)-0833, 2021). A site's number counts its element's sites in the structure's order."], "caution": "Some of these results are doubtful; see the notes after them.", "values": {"sites": {"Zr1": {"Vzz_1e21_V_per_m2": -3.41, "asymmetry": 0.49, "Vzz_axis": "at 74° to its shortest bond (to Si)", "isotope": "91Zr", "quadrupole_coupling_size_MHz": 14.5, "highest_NQR_line_MHz": 4.18}, "Zr2": {"Vzz_1e21_V_per_m2": -2.81, "asymmetry": 0.77, "Vzz_axis": "towards a neighbouring Si", "isotope": "91Zr", "quadrupole_coupling_size_MHz": 12.0, "highest_NQR_line_MHz": 3.29}, "Rh": {"Vzz_1e21_V_per_m2": 4.74, "asymmetry": 0.67}, "Si1": {"Vzz_1e21_V_per_m2": 3.47, "asymmetry": 0.81}, "Si2": {"Vzz_1e21_V_per_m2": -4.32, "asymmetry": 0.18}}}, "structure": {"cell": {"a": 10.284, "b": 3.951, "c": 7.703, "beta": 109.82}, "sites": [["Zr", "2a", 0, 0, 0], ["Zr", "4i", 0.3778, 0, 0.302], ["Rh", "4i", 0.3145, 0, 0.6429], ["Si", "4i", 0.0796, 0, 0.4073], ["Si", "4i", 0.283, 0, 0.9309]], "relaxed_in": "r²SCAN", "starting_structure": "a calculated one from the Alexandria database"}, "ground_state": {"method": "r²SCAN", "program": "dft", "energy_above_hull_meV_per_atom": 42, "magnetic_order": "none"}, "notes_on_the_results": {"notes": ["At Rh, Si1 and Si2, a coarser mesh of k-points may change the gradient by up to a quarter, or by 0.04 × 10²¹ V/m² where it is small.", "Where the asymmetry is near 1, Vzz's sign and axis say little."]}, "run_times": {"this_property": ["r²SCAN single point with electric field gradients, 2 runs (9 atoms): 16 s (1,512 k-points) and 30 s (3,240 k-points) on 16 vCPUs (AMD EPYC)."]}}